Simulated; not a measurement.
{"formula": "Sc4HfAl2", "space_group": "R-3m", "property": "Bader charges", "method": {"name": "r²SCAN, with Bader's analysis of the density", "program": "our DFT code", "known_error": "In our tests on over 100 crystals, our DFT code's and VASP's mean charges of an element differed by 0.01 e in the median, and by about 0.3 e at most, in perchlorates, where our DFT code's match a calculation with all the electrons."}, "notes": ["Sites are numbered by element in the order of the structure's list, and are given only where an element's atoms differ by 0.05 e or more.", "A Bader charge is not an oxidation state: in a salt it's usually smaller, and in an alloy it also counts how the atoms share the space.", "Our own script averages the atoms' charges, and gives any maximum of the density on a bond between two like atoms of a non-metal or metalloid to those atoms.", "Electrons between the atoms, as in an electride, count as an atom's unless the density has a maximum there.", "The values leave out spin–orbit coupling."], "caution": "The crystal's structure or ground state is in some doubt; see the notes after the results.", "structure": {"cell": {"a": 4.853, "c": 22.09}, "sites": [["Sc", "6c", 0, 0, 0.1349], ["Sc", "6c", 0, 0, 0.407], ["Hf", "3a", 0, 0, 0], ["Al", "6c", 0, 0, 0.2713]], "relaxed_in": "r²SCAN", "starting_structure": "a calculated one from the Alexandria database"}, "values": {"mean_charges_e": {"Sc": 1.07, "Hf": 0.05, "Al": -2.17}, "charges_of_unlike_sites_e": {"Sc1": 0.97, "Sc2": 1.17}, "mean_basin_volumes_Å3": {"Sc": 15.3, "Hf": 23.7, "Al": 32.5}}, "ground_state": {"method": "r²SCAN", "program": "our DFT code", "energy_above_hull_meV_per_atom": 88, "magnetic_order": "antiferromagnetic"}, "notes_on_the_results": {"notes": ["The remaining notes are on the crystal's structure and ground state.", "Only some starts reach its moments, and DFT often gives such a metal moments that the real one lacks, so this one's may not be real."]}, "run_times": {"this_property": ["Our DFT code, r²SCAN single point with Bader charges (14 atoms, 392 k-points, spin-polarised): 54 s on 16 vCPUs (Intel Xeon)."]}}